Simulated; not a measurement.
{"formula": "Ca4Cd3In", "space_group": "I4/mmm", "property": "orbital make-up of the electronic states", "method": {"name": "r²SCAN, with Löwdin's projections of the states", "program": "our DFT code", "known_error": "In our tests on 61 crystals, our DFT code and VASP agreed within 0.05 eV on a centre and 1 point on a share nine times in ten, but another choice of orbitals often changes a share by 10 to 60% of itself, and typically moves a centre by 0.1 eV, or by 0.3 for an early metal's d and 0.7 for a metal's p."}, "notes": ["Our DFT code projects the states on free atoms' orbitals, made orthogonal by Löwdin's method, and our own script averages over energy, so counts and shares are approximate.", "A shell's centre is the mean energy of the middle 80% of its filled states, over all its element's atoms, and its marks are the means around their 10% and 90% points. Its count includes its share of the bonds, so a formally empty shell has one too.", "In our tests against measurement (in arXiv:1505.05245 and arXiv:2007.11150), r²SCAN put the d states of Zn and Cd 1.6 to 3.2 eV too high.", "Energies are from the Fermi level, and states are counted down to −17 eV. A shell may have gaps between its marks, so its centre is a mean and needn't be a level. Weight in a distant band can pull a mark far out, and the centre too.", "Densities of states are of both spins, and are converged to about 5%, except beside narrow peaks and in dips. Those at the Fermi level are averaged over about 0.1 eV, so beside a steep edge they take in its tail.", "The rest of the states lies in shells that aren't named, such as most elements' outer s, or in no orbital, as between the atoms. Most metals' empty p shells aren't projected on, so their neighbours' counts and shares take in part of that weight.", "The empty d shell of Ca is projected on for the shares, and not for the counts.", "The d shell of Ca is wide enough to take in part of the neighbours' states, so its weight at the Fermi level can be too high.", "These states are calculated without spin–orbit coupling, which would split In 5p."], "structure": {"cell": {"a": 5.427, "c": 15.167}, "sites": [["Ca", "8g", 0, 0.5, 0.1252], ["Cd", "2a", 0, 0, 0], ["Cd", "4e", 0, 0, 0.2495], ["In", "2b", 0, 0, 0.5]], "relaxed_in": "r²SCAN", "starting_structure": "a calculated one from the Alexandria database"}, "values": {"filled_shells": {"Cd 4d": {"electrons_per_atom": 10.0, "centre_eV": -8.92, "lower_mark_eV": -9.0, "upper_mark_eV": -8.8}, "In 5s": {"electrons_per_atom": 1.7, "centre_eV": -5.2, "lower_mark_eV": -6.3, "upper_mark_eV": -2.8}, "In 5p": {"electrons_per_atom": 3.6, "centre_eV": -1.28, "lower_mark_eV": -3.5, "upper_mark_eV": -0.3}}, "states_at_the_fermi_level_per_eV_per_atom": 0.54, "mean_states_per_eV_per_atom_in_ranges_from_the_fermi_level": {"−1.5 to 0 eV": 0.6, "−0.3 to 0 eV": 0.59, "0 to 0.3 eV": 0.51, "0 to 1.5 eV": 0.45}, "shares_at_the_fermi_level_percent": {"Ca 3d": 45, "In 5p": 17, "the rest": 37}, "states_at_the_fermi_level_per_eV_per_atom_of_its_element": {"Ca 3d": 0.49, "Cd 4d": 0.007, "In 5s": 0.022, "In 5p": 0.74}}, "ground_state": {"method": "r²SCAN", "program": "our DFT code", "energy_above_hull_meV_per_atom": 0, "magnetic_order": "none"}, "notes_on_the_results": {"notes": ["Within 1.5 eV of the Fermi level the density of states, per eV and atom and averaged over about 0.1 eV, is highest (0.77) at −0.80 eV. It stays above half of that from −1.33 to +0.78 eV. Within 1.5 eV of the Fermi level it is lowest (0.32) at the lower end of that range."]}, "run_times": {"this_property": ["Our DFT code, r²SCAN single point with density of states, 2 runs (8 atoms, 7×7×7 k-mesh, 13×13×13 k-mesh for the density of states): 20 to 24 s each on 16 vCPUs (Intel Xeon).", "Of these, the runs added for the analysis of the shells (methods run: r²SCAN) used 6.4 vCPU-minutes.", "Of these, the runs added for the analysis of the Fermi level (methods run: r²SCAN) used 5.3 vCPU-minutes.", "A calculation may also rest on runs that weren't added for it."]}}